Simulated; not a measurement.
{"formula": "Bi3(TeO6)(BO3)", "space_group": "P6_3", "property": "relaxed structure and ground state", "method": {"name": "BLYP", "program": "dft", "in_general": "The crystal is relaxed with density functional theory in a plane-wave PAW code, using BLYP, a GGA functional, with spin. DFT starts from a learned potential's guess (PET-MAD or PET-OMat) where that lies near the starting structure, and from the starting structure too where the guess goes far. A few collinear magnetic orders are tried wherever a moment survives, and the relaxation keeps the starting symmetry unless such an order lowers it. All this is at 0 K, for perfectly ordered crystals, without zero-point energy, spin–orbit coupling, a Hubbard U or long-range dispersion forces.", "caveats": ["Spin–orbit coupling, which is left out, may narrow this gap. In our tests on 266 insulators with bismuth, pooled over methods from PBE and r²SCAN to hybrids and G₀W₀, it took 0.45 eV off the gap in the median, and up to 1.7."]}, "values": {"volume_Å3_per_atom": 15.26, "density_g_per_cm3": 7.07, "formation_energy_eV_per_atom": -1.426, "band_gap_eV": 2.55, "least_direct_gap_eV": 2.65, "magnetic_order": "none"}, "structure": {"cell": {"a": 9.112, "c": 5.944}, "sites": [["Bi", "6c", 0.0417, 0.3437, 0], ["B", "2a", 0, 0, 0.1921], ["Te", "2b", "1/3", "2/3", 0.5199], ["O", "6c", 0.0861, 0.1759, 0.6896], ["O", "6c", 0.1277, 0.585, 0.7103], ["O", "6c", 0.2157, 0.7542, 0.3301]], "relaxed_in": "BLYP", "starting_structure": "a measured one from the Crystallography Open Database", "before_relaxation": {"space_group": "P6_3", "cell": {"a": 8.751, "c": 5.898}, "sites": [["Bi", "6c", 0.0479, 0.3462, 0], ["B", "2a", 0, 0, 0.1819], ["Te", "2b", "1/3", "2/3", 0.5256], ["O", "6c", 0.0804, 0.1813, 0.6736], ["O", "6c", 0.126, 0.5853, 0.7111], ["O", "6c", 0.2135, 0.7536, 0.339]]}}, "measured": ["Measured at an unlisted temperature: a = 8.751 Å and c = 5.898 Å (Xia et al., Journal of the American Chemical Society, 2016; COD 4125285). The relaxed volume is 9.3% larger. In the measured cell, the relaxed fractional coordinates put every atom within 0.12 Å of its measured place."], "notes_on_the_results": {"notes": ["Relaxed Bi₃(TeO₆)(BO₃): space group P6_3, 28 atoms in the primitive cell, 15.26 Å³ per atom, 7.07 g/cm³", "Neighbours: Bi has 6 O at 2.29 to 2.59 Å. B has 3 O at 1.39 Å. Te has 6 O (3 at 1.98 and 3 at 1.99 Å) [TeO₆ octahedron, angles 83 to 96°]. O1 has 1 B at 1.39 Å and 2 Bi at 2.32 and 2.55 Å. O2 has 1 Te at 1.99 Å and 2 Bi at 2.32 and 2.59 Å. O3 has 1 Te at 1.98 Å and 2 Bi at 2.29 and 2.54 Å.", "Formation energy: −1.426 eV per atom, from rhombohedral Bi (space group R-3m), α-rhombohedral B (space group R-3m), trigonal Te (space group P3_121) and O₂ molecules.", "Magnetism: no moments survive from a start with parallel spins.", "Band gap (BLYP): 2.55 eV, indirect, from a point near k = (0, 0, 0.17) to a point near k = (0, 0, 0.36). At their nearest, the two edges' k-points lie 0.20 Å⁻¹ apart. The least direct gap is 2.65 eV, at a point near k = (0, 0, 0.29). Spin–orbit coupling, which is left out, may narrow this gap. In our tests on 266 insulators with bismuth, pooled over methods from PBE and r²SCAN to hybrids and G₀W₀, it took 0.45 eV off the gap in the median, and up to 1.7. Here k is in the reciprocal axes of the conventional cell."]}, "run_times": {"this_calculation": ["BLYP single point, 2 runs (28 atoms): 24 s (36 k-points, spin-polarised) and 34 s (112 k-points) on 4 vCPUs (Intel Xeon).", "BLYP relaxation (28 atoms, 36 k-points, 9 steps): 32 s on 4 vCPUs (AMD EPYC).", "BLYP single point with band energies, 2 runs (28 atoms, 36 k-points): 13 s (bands at 33 k-points) and 14 s (bands at 54 k-points) on 16 vCPUs (AMD EPYC).", "Together these used 13 vCPU-minutes."]}}